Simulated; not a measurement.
{"formula": "SrMg2Ga4", "space_group": "Immm", "property": "relaxed structure and formation energy", "method": {"name": "r²SCAN", "program": "dft", "known_error": "On alloys and other crystals with few anions or none in our tests, it missed measured formation enthalpies by 0.05 eV per atom and volumes by 1.5% on average. Its competing phases and elements may have used any of our builds. Put on one zero, their energies agreed within 0.13 meV per atom in nine of ten, but about one magnetic run in fifty ended in another state."}, "notes": ["A learned potential took the relaxation's first steps, and DFT finished it. No distortion of lower symmetry was looked for, except any that an order of spins or orbitals brings, so the crystal may be unstable against one.", "The hull is built from a list of measured and predicted phases of these elements, in the same method. Most of those were relaxed by a learned potential and then loosely by DFT, which in a few left the potential's cell as it was.", "The states at the Fermi level are averaged over about 0.1 eV.", "A label such as Ga1 counts that element's sites, in the structure's order.", "The formation energy is relative to fcc Sr (ferromagnetic in r²SCAN, unlike the real metal; the moments lower that metal by about 8 meV per Sr atom), hcp Mg and α-Ga.", "Our list of phases has no other structure of this formula, so none was compared."], "values": {"formation_energy_eV_per_atom": -0.333, "energy_above_hull_meV_per_atom": 45, "cohesive_energy_eV_per_atom": 2.7, "band_gap_eV": 0.0, "states_at_fermi_level_per_eV_per_atom": 0.37, "unenhanced_sommerfeld_coefficient_mJ_per_K2_per_mol_of_atoms": 0.87, "density_g_per_cm3": 4.4, "volume_Å3_per_atom": 22.39, "magnetic_order": "none", "dimensions_of_bonding": 3, "is_polar": false, "nearest_neighbours_Å": {"Ga–Ga": 2.49, "Mg–Ga": 2.72, "Sr–Ga": 3.3}, "neighbours": {"Sr": "12 Ga (8 at 3.30 and 4 at 3.41 Å) and 4 Mg at 3.80 Å", "Mg": "7 Ga (1 at 2.72, 2 at 2.89 and 4 at 3.09 Å), 4 Mg at 3.74 Å and 2 Sr at 3.80 Å", "Ga1": "3 Ga (2 at 2.49 and 1 at 2.56 Å), 2 Mg at 2.89 Å and 4 Sr at 3.30 Å", "Ga2": "2 Ga at 2.49 Å, 5 Mg (1 at 2.72 and 4 at 3.09 Å) and 2 Sr at 3.41 Å"}, "lowest_mixture_of_other_formulas": [{"formula": "SrMgGa3", "space_group": "I-4m2", "share_of_atoms": 0.714, "formation_energy_eV_per_atom": -0.46, "structure_is_by_analogy": true}, {"formula": "MgGa", "space_group": "Cmcm", "share_of_atoms": 0.286, "formation_energy_eV_per_atom": -0.173, "structure_is_by_analogy": true}], "energy_above_that_mixture_meV_per_atom": 45}, "structure": {"cell": {"a": 4.215, "b": 4.378, "c": 16.982}, "sites": [["Sr", "2a", 0, 0, 0], ["Mg", "4j", 0.5, 0, 0.186], ["Ga", "4i", 0, 0, 0.4247], ["Ga", "4j", 0.5, 0, 0.3463]], "relaxed_in": "r²SCAN", "before_relaxation": {"source": "a calculated one from the Alexandria database", "space_group": "Immm", "cell": {"a": 4.238, "b": 4.413, "c": 17.174}, "sites": [["Sr", "2a", 0, 0, 0], ["Mg", "4j", 0.5, 0, 0.1854], ["Ga", "4i", 0, 0, 0.4252], ["Ga", "4j", 0.5, 0, 0.3444]]}}, "notes_on_the_results": {"notes": ["No moments survive from a start with parallel spins."]}, "run_times": {"relaxation_and_ground_state": ["The learned potential PET-MAD, first guess at the structure, which DFT may not use (7 atoms): 17 s on 4 vCPUs (Intel Xeon).", "r²SCAN single point, 4 runs (7 atoms): from 7 s (200 k-points, light settings) to 15 s (200 k-points, spin-polarised, light settings) on 4 vCPUs (AMD EPYC), summing to 44 s.", "r²SCAN relaxation, 2 runs (7 atoms): 7 s (243 k-points, 6 steps) and 13 s (576 k-points, 5 steps) on 16 vCPUs (AMD EPYC).", "r²SCAN single point with band energies (7 atoms, 320 k-points, bands at 229 k-points): 8 s on 16 vCPUs (AMD EPYC).", "Together these used 12 vCPU-minutes."]}}